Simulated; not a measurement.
{"formula": "Ta4BTe5", "space_group": "C2/m", "property": "orbital make-up of the electronic states", "method": {"name": "r²SCAN, with Löwdin's projections of the states", "program": "our DFT code", "known_error": "In our tests on 61 crystals, our DFT code and VASP agreed within 0.05 eV on a centre and 1 point on a share nine times in ten, but another choice of orbitals often changes a share by 10 to 60% of itself, and typically moves a centre by 0.1 eV, or by 0.3 for an early metal's d and 0.7 for a metal's p."}, "notes": ["Our DFT code projects the states on free atoms' orbitals, made orthogonal by Löwdin's method, and our own script averages over energy, so counts and shares are approximate.", "A shell's centre is the mean energy of the middle 80% of its filled states, over all its element's atoms, and its marks are the means around their 10% and 90% points. Its count includes its share of the bonds, so a formally empty shell has one too.", "Energies are from the Fermi level, and states are counted down to −17 eV. A shell may have gaps between its marks, so its centre is a mean and needn't be a level. Weight in a distant band can pull a mark far out, and the centre too.", "Densities of states are of both spins, and are converged to about 5%, except beside narrow peaks and in dips. Those at the Fermi level are averaged over about 0.1 eV, so beside a steep edge they take in its tail.", "The rest of the states lies in shells that aren't named, such as most elements' outer s, or in no orbital, as between the atoms. Most metals' empty p shells aren't projected on, so their neighbours' counts and shares take in part of that weight.", "These states are calculated without spin–orbit coupling, which would split Ta 5d and Te 5p."], "values": {"filled_shells": {"Ta 5d": {"electrons_per_atom": 4.0, "centre_eV": -2.96, "lower_mark_eV": null, "upper_mark_eV": -0.7}, "B 2p": {"electrons_per_atom": 2.7, "centre_eV": -3.66, "lower_mark_eV": -5.8, "upper_mark_eV": -2.4}, "Te 5s": {"electrons_per_atom": 1.8, "centre_eV": -11.65, "lower_mark_eV": -12.7, "upper_mark_eV": -7.5}, "Te 5p": {"electrons_per_atom": 4.3, "centre_eV": -3.29, "lower_mark_eV": -5.5, "upper_mark_eV": -1.0}}, "states_at_the_fermi_level_per_eV_per_atom": 0.27, "mean_states_per_eV_per_atom_in_ranges_from_the_fermi_level": {"−1.5 to 0 eV": 0.45, "−0.3 to 0 eV": 0.35, "0 to 0.3 eV": 0.23, "0 to 1.5 eV": 0.48}, "shares_at_the_fermi_level_percent": {"Ta 5d": 64, "Te 5p": 29, "Te 5s": 1, "B 2p": 1, "the rest": 5}, "states_at_the_fermi_level_per_eV_per_atom_of_its_element": {"Ta 5d": 0.42, "B 2p": 0.026, "Te 5s": 0.006, "Te 5p": 0.15}}, "structure": {"cell": {"a": 17.047, "b": 3.593, "c": 7.75, "beta": 103.13}, "sites": [["Ta", "4i", 0.1309, 0, 0.0671], ["Ta", "4i", 0.497, 0, 0.1879], ["B", "2a", 0, 0, 0], ["Te", "2c", 0, 0, 0.5], ["Te", "4i", 0.3285, 0, 0.1723], ["Te", "4i", 0.3396, 0, 0.6553]], "relaxed_in": "r²SCAN", "starting_structure": "a calculated one from the Alexandria database"}, "ground_state": {"method": "r²SCAN", "program": "our DFT code", "energy_above_hull_meV_per_atom": 41, "magnetic_order": "none"}, "notes_on_the_results": {"notes": ["Part of Ta 5d lies far down, among the s bands, which pull its lower mark down to −7.2 eV, so that isn't given as a value.", "Within 1.5 eV of the Fermi level the density of states, per eV and atom and averaged over about 0.1 eV, is highest (0.73) at +1.35 eV. Within 1.5 eV of the Fermi level it is lowest (0.23) at +0.15 eV."]}, "run_times": {"this_property": ["Our DFT code, r²SCAN single point with density of states (10 atoms, 500 k-points, 3,249-point k-mesh for the density of states): 95 s on 16 vCPUs (AMD EPYC)."]}}